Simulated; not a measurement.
{"material": "amorphous Sc₀.₆Ca₀.₄O₁.₃ on 4H-SiC", "family": "amorphous insulators on GaN and silicon carbide", "design": {"channel": "4H-SiC", "host": "Sc", "guest": "Ca", "share": 0.4, "nitrogen": 0}, "what": "one periodic stack of amorphous Sc₀.₆Ca₀.₄O₁.₃ and 4H-SiC(0001), with two interfaces", "formula": "Ca17Sc26C120H24O68Si120", "method": "Quenched from the melt with the learned potential PET-MAD, and partly relaxed in r²SCAN with the channel's inner planes held. The barriers use this stack's line-up, HSE06 edges for the channel, and dielectric-dependent PBE0 edges for the vibrating glass. The channel is two mirrored halves, whose backs are capped with hydrogen and face each other across a gap.", "check_against_measurements": {"summary": "Barriers for holes were compared with 18 photoemission values from three groups, mostly of simple oxides on GaN. A change of insulator within one group's values was 0.63 eV off, against 1.03 eV for predicting no change, but among the metal oxides alone it was hardly better than predicting no change. Barriers for electrons failed the same check (1.6 eV off, no better than no change), and oxynitrides, the interface's own dipole and the other properties are unchecked.", "properties": {"barrier for holes": {"bar": "missed, with an error in a change of 0.63 eV, where 0.5 was allowed and predicting no change gives 1.03", "least_change_taken_as_resolved": "0.65 eV"}}, "failed": {"barrier for electrons": "an error in a change of 1.63 eV, against a bar of 0.50 and 1.60 for predicting no change"}}, "caveats": ["The hybrid's gaps of these glasses can miss those of real films by about 2 eV either way. Silica's is 9.9 eV against a measured 8.9 (Afanas'ev and Stesmans, 2000), and MgO's barriers on GaN are 2.3 eV for holes and 0.1 for electrons, against a measured 1.2 and 2.8 (Supardan and colleagues, 2019)."], "caution": "Some of these results are doubtful; see the notes after them.", "quench_ps": 14.1, "barriers_ev": {"electrons": 1.008, "holes": 1.509}, "r2scan_gap_at_one_k_point_ev": 2.049, "largest_force_left_ev_angstrom": 0.051, "structure_from_learned_potential": {"lattice_angstrom": [[9.228, 5.328, 0.0], [-9.228, 5.328, 0.0], [0.0, 0.0, 47.714]], "sites_fractional": [["Si", 0.0009, 0.5026, 0.5742], ["Si", 0.1663, 0.8354, 0.5747], ["Si", 0.9996, 0.0008, 0.5742], ["Si", 0.1657, 0.3347, 0.5746], ["Si", 0.3342, 0.6698, 0.5744], ["Si", 0.3335, 0.1681, 0.5752], ["Si", 0.4985, 0.5006, 0.5757], ["Si", 0.6678, 0.837, 0.5744], ["Si", 0.4998, 0.0025, 0.5742], ["Si", 0.6669, 0.3353, 0.5745], ["Si", 0.8335, 0.6683, 0.5747], ["Si", 0.8334, 0.1697, 0.574], ["C", 0.1668, 0.6691, 0.5615], ["C", 0.3329, 0.0009, 0.5615], ["C", 0.1668, 0.1678, 0.5616], ["C", 0.333, 0.5019, 0.5617], ["C", 0.5008, 0.836, 0.5613], ["C", 0.5, 0.3347, 0.5618], ["C", 0.6666, 0.6686, 0.5621], ["C", 0.8342, 0.003, 0.5612], ["C", 0.6662, 0.1682, 0.5613], ["C", 0.8337, 0.5018, 0.5614], ["C", 0.0001, 0.8344, 0.5613], ["C", 0.9994, 0.3356, 0.5611], ["Si", 0.1666, 0.6671, 0.5217], ["Si", 0.3331, 0.0001, 0.5217], ["Si", 0.1668, 0.1669, 0.5219], ["Si", 0.3333, 0.5003, 0.5219], ["Si", 0.5001, 0.8338, 0.5216], ["Si", 0.4998, 0.3336, 0.522], ["Si", 0.6665, 0.6668, 0.5221], ["Si", 0.8335, 0.0005, 0.5216], ["Si", 0.6664, 0.1668, 0.5216], ["Si", 0.8333, 0.5003, 0.5217], ["Si", 0.0, 0.8334, 0.5217], ["Si", 0.9999, 0.3337, 0.5216], ["C", 0.1667, 0.5, 0.5085], ["C", 0.3333, 0.8333, 0.5085], ["C", 0.1667, 1.0, 0.5085], ["C", 0.3333, 0.3333, 0.5085], ["C", 0.5, 0.6667, 0.5085], ["C", 0.5, 0.1667, 0.5085], ["C", 0.6667, 0.5, 0.5085], ["C", 0.8333, 0.8333, 0.5085], ["C", 0.6667, 1.0, 0.5085], ["C", 0.8333, 0.3333, 0.5085], ["C", 0.0, 0.6667, 0.5085], ["C", 0.0, 0.1667, 0.5085], ["Si", 0.1667, 0.5, 0.4688], ["Si", 0.3333, 0.8333, 0.4688], ["Si", 0.1667, 1.0, 0.4688], ["Si", 0.3333, 0.3333, 0.4688], ["Si", 0.5, 0.6667, 0.4688], ["Si", 0.5, 0.1667, 0.4688], ["Si", 0.6667, 0.5, 0.4688], ["Si", 0.8333, 0.8333, 0.4688], ["Si", 0.6667, 1.0, 0.4688], ["Si", 0.8333, 0.3333, 0.4688], ["Si", 0.0, 0.6667, 0.4688], ["Si", 0.0, 0.1667, 0.4688], ["C", 0.1667, 0.6667, 0.4556], ["C", 0.3333, 0.0, 0.4556], ["C", 0.1667, 0.1667, 0.4556], ["C", 0.3333, 0.5, 0.4556], ["C", 0.5, 0.8333, 0.4556], ["C", 0.5, 0.3333, 0.4556], ["C", 0.6667, 0.6667, 0.4556], ["C", 0.8333, 0.0, 0.4556], ["C", 0.6667, 0.1667, 0.4556], ["C", 0.8333, 0.5, 0.4556], ["C", 0.0, 0.8333, 0.4556], ["C", 0.0, 0.3333, 0.4556], ["Si", 0.1667, 0.6667, 0.416], ["Si", 0.3333, 0.0, 0.416], ["Si", 0.1667, 0.1667, 0.416], ["Si", 0.3333, 0.5, 0.416], ["Si", 0.5, 0.8333, 0.416], ["Si", 0.5, 0.3333, 0.416], ["Si", 0.6667, 0.6667, 0.416], ["Si", 0.8333, 0.0, 0.416], ["Si", 0.6667, 0.1667, 0.416], ["Si", 0.8333, 0.5, 0.416], ["Si", 0.0, 0.8333, 0.416], ["Si", 0.0, 0.3333, 0.416], ["C", 1.0, 0.5, 0.403], ["C", 0.1667, 0.8333, 0.403], ["C", 0.0, 0.0, 0.403], ["C", 0.1667, 0.3333, 0.403], ["C", 0.3333, 0.6667, 0.403], ["C", 0.3333, 0.1667, 0.403], ["C", 0.5, 0.5, 0.403], ["C", 0.6667, 0.8333, 0.403], ["C", 0.5, 1.0, 0.403], ["C", 0.6667, 0.3333, 0.403], ["C", 0.8333, 0.6667, 0.403], ["C", 0.8333, 0.1667, 0.403], ["Si", 1.0, 0.5, 0.3633], ["Si", 0.1667, 0.8333, 0.3633], ["Si", 0.0, 0.0, 0.3633], ["Si", 0.1667, 0.3333, 0.3633], ["Si", 0.3333, 0.6667, 0.3633], ["Si", 0.3333, 0.1667, 0.3633], ["Si", 0.5, 0.5, 0.3633], ["Si", 0.6667, 0.8333, 0.3633], ["Si", 0.5, 1.0, 0.3633], ["Si", 0.6667, 0.3333, 0.3633], ["Si", 0.8333, 0.6667, 0.3633], ["Si", 0.8333, 0.1667, 0.3633], ["C", 0.1667, 0.6667, 0.35], ["C", 0.3333, 0.0, 0.35], ["C", 0.1667, 0.1667, 0.35], ["C", 0.3333, 0.5, 0.35], ["C", 0.5, 0.8333, 0.35], ["C", 0.5, 0.3333, 0.35], ["C", 0.6667, 0.6667, 0.35], ["C", 0.8333, 0.0, 0.35], ["C", 0.6667, 0.1667, 0.35], ["C", 0.8333, 0.5, 0.35], ["C", 0.0, 0.8333, 0.35], ["C", 0.0, 0.3333, 0.35], ["H", 0.1667, 0.6667, 0.3276], ["H", 0.3333, 0.0, 0.3276], ["H", 0.1667, 0.1667, 0.3276], ["H", 0.3333, 0.5, 0.3276], ["H", 0.5, 0.8333, 0.3276], ["H", 0.5, 0.3333, 0.3276], ["H", 0.6667, 0.6667, 0.3276], ["H", 0.8333, 0.0, 0.3276], ["H", 0.6667, 0.1667, 0.3276], ["H", 0.8333, 0.5, 0.3276], ["H", 0.0, 0.8333, 0.3276], ["H", 0.0, 0.3333, 0.3276], ["Si", 0.0003, 0.506, 0.9995], ["Si", 0.1705, 0.8349, 0.9995], ["Si", 0.0008, 0.9945, 0.9968], ["Si", 0.1627, 0.3348, 0.9994], ["Si", 0.3323, 0.6674, 1.0], ["Si", 0.3338, 0.1678, 0.0073], ["Si", 0.4992, 0.5024, 0.9994], ["Si", 0.6672, 0.833, 0.9979], ["Si", 0.5059, 0.005, 0.0004], ["Si", 0.6668, 0.3359, 0.9994], ["Si", 0.8308, 0.666, 0.9985], ["Si", 0.8336, 0.1707, 0.9992], ["C", 0.1678, 0.6687, 0.0135], ["C", 0.3367, 0.0022, 0.0136], ["C", 0.1643, 0.1659, 0.0117], ["C", 0.3317, 0.499, 0.0128], ["C", 0.5016, 0.835, 0.0124], ["C", 0.5004, 0.3363, 0.0131], ["C", 0.6654, 0.6674, 0.0126], ["C", 0.8355, 0.0017, 0.0109], ["C", 0.6694, 0.1707, 0.0134], ["C", 0.8317, 0.5014, 0.0128], ["C", 0.0007, 0.8322, 0.0122], ["C", 0.9987, 0.3357, 0.0128], ["Si", 0.1664, 0.6666, 0.0527], ["Si", 0.3338, 0.9996, 0.0536], ["Si", 0.1652, 0.1662, 0.053], ["Si", 0.333, 0.5003, 0.0525], ["Si", 0.5008, 0.8335, 0.0524], ["Si", 0.5009, 0.3347, 0.0535], ["Si", 0.6666, 0.6674, 0.0523], ["Si", 0.8334, 0.9998, 0.0517], ["Si", 0.6681, 0.1676, 0.0528], ["Si", 0.8334, 0.5005, 0.0524], ["Si", 0.9993, 0.8325, 0.052], ["Si", 0.9995, 0.334, 0.0525], ["C", 0.1667, 0.5, 0.0658], ["C", 0.3333, 0.8333, 0.0658], ["C", 0.1667, 1.0, 0.0658], ["C", 0.3333, 0.3333, 0.0658], ["C", 0.5, 0.6667, 0.0658], ["C", 0.5, 0.1667, 0.0658], ["C", 0.6667, 0.5, 0.0658], ["C", 0.8333, 0.8333, 0.0658], ["C", 0.6667, 1.0, 0.0658], ["C", 0.8333, 0.3333, 0.0658], ["C", 0.0, 0.6667, 0.0658], ["C", 0.0, 0.1667, 0.0658], ["Si", 0.1667, 0.5, 0.1055], ["Si", 0.3333, 0.8333, 0.1055], ["Si", 0.1667, 1.0, 0.1055], ["Si", 0.3333, 0.3333, 0.1055], ["Si", 0.5, 0.6667, 0.1055], ["Si", 0.5, 0.1667, 0.1055], ["Si", 0.6667, 0.5, 0.1055], ["Si", 0.8333, 0.8333, 0.1055], ["Si", 0.6667, 1.0, 0.1055], ["Si", 0.8333, 0.3333, 0.1055], ["Si", 0.0, 0.6667, 0.1055], ["Si", 0.0, 0.1667, 0.1055], ["C", 0.1667, 0.6667, 0.1188], ["C", 0.3333, 0.0, 0.1188], ["C", 0.1667, 0.1667, 0.1188], ["C", 0.3333, 0.5, 0.1188], ["C", 0.5, 0.8333, 0.1188], ["C", 0.5, 0.3333, 0.1188], ["C", 0.6667, 0.6667, 0.1188], ["C", 0.8333, 0.0, 0.1188], ["C", 0.6667, 0.1667, 0.1188], ["C", 0.8333, 0.5, 0.1188], ["C", 0.0, 0.8333, 0.1188], ["C", 0.0, 0.3333, 0.1188], ["Si", 0.1667, 0.6667, 0.1583], ["Si", 0.3333, 0.0, 0.1583], ["Si", 0.1667, 0.1667, 0.1583], ["Si", 0.3333, 0.5, 0.1583], ["Si", 0.5, 0.8333, 0.1583], ["Si", 0.5, 0.3333, 0.1583], ["Si", 0.6667, 0.6667, 0.1583], ["Si", 0.8333, 0.0, 0.1583], ["Si", 0.6667, 0.1667, 0.1583], ["Si", 0.8333, 0.5, 0.1583], ["Si", 0.0, 0.8333, 0.1583], ["Si", 0.0, 0.3333, 0.1583], ["C", 1.0, 0.5, 0.1714], ["C", 0.1667, 0.8333, 0.1714], ["C", 0.0, 0.0, 0.1714], ["C", 0.1667, 0.3333, 0.1714], ["C", 0.3333, 0.6667, 0.1714], ["C", 0.3333, 0.1667, 0.1714], ["C", 0.5, 0.5, 0.1714], ["C", 0.6667, 0.8333, 0.1714], ["C", 0.5, 1.0, 0.1714], ["C", 0.6667, 0.3333, 0.1714], ["C", 0.8333, 0.6667, 0.1714], ["C", 0.8333, 0.1667, 0.1714], ["Si", 1.0, 0.5, 0.2111], ["Si", 0.1667, 0.8333, 0.2111], ["Si", 0.0, 0.0, 0.2111], ["Si", 0.1667, 0.3333, 0.2111], ["Si", 0.3333, 0.6667, 0.2111], ["Si", 0.3333, 0.1667, 0.2111], ["Si", 0.5, 0.5, 0.2111], ["Si", 0.6667, 0.8333, 0.2111], ["Si", 0.5, 1.0, 0.2111], ["Si", 0.6667, 0.3333, 0.2111], ["Si", 0.8333, 0.6667, 0.2111], ["Si", 0.8333, 0.1667, 0.2111], ["C", 0.1667, 0.6667, 0.2243], ["C", 0.3333, 0.0, 0.2243], ["C", 0.1667, 0.1667, 0.2243], ["C", 0.3333, 0.5, 0.2243], ["C", 0.5, 0.8333, 0.2243], ["C", 0.5, 0.3333, 0.2243], ["C", 0.6667, 0.6667, 0.2243], ["C", 0.8333, 0.0, 0.2243], ["C", 0.6667, 0.1667, 0.2243], ["C", 0.8333, 0.5, 0.2243], ["C", 0.0, 0.8333, 0.2243], ["C", 0.0, 0.3333, 0.2243], ["H", 0.1667, 0.6667, 0.2467], ["H", 0.3333, 0.0, 0.2467], ["H", 0.1667, 0.1667, 0.2467], ["H", 0.3333, 0.5, 0.2467], ["H", 0.5, 0.8333, 0.2467], ["H", 0.5, 0.3333, 0.2467], ["H", 0.6667, 0.6667, 0.2467], ["H", 0.8333, 0.0, 0.2467], ["H", 0.6667, 0.1667, 0.2467], ["H", 0.8333, 0.5, 0.2467], ["H", 0.0, 0.8333, 0.2467], ["H", 0.0, 0.3333, 0.2467], ["Sc", 0.5407, 0.8486, 0.8276], ["Ca", 0.8493, 0.0115, 0.9374], ["O", 0.6777, 0.3361, 0.6089], ["O", 0.5447, 0.0654, 0.9063], ["O", 0.6722, 0.8277, 0.9632], ["O", 0.6519, 0.6735, 0.7709], ["O", 0.478, 0.6349, 0.9161], ["O", 0.4885, 0.1439, 0.6622], ["Sc", 0.6551, 0.175, 0.6366], ["O", 0.2418, 0.1869, 0.7788], ["O", 0.6959, 0.8102, 0.8354], ["Ca", 0.8631, 0.8962, 0.8679], ["O", 0.3736, 0.1288, 0.8362], ["Sc", 0.8447, 0.0143, 0.6342], ["O", 0.6317, 0.0548, 0.8417], ["O", 0.3436, 0.847, 0.6573], ["Ca", 0.4779, 0.4457, 0.7794], ["O", 0.1744, 0.6745, 0.7194], ["O", 0.9271, 0.2597, 0.7692], ["Sc", 0.1998, 0.0329, 0.811], ["O", 0.4964, 0.5007, 0.9649], ["Sc", 0.3256, 0.5034, 0.9427], ["Sc", 0.5318, 0.7356, 0.7497], ["Sc", 0.1778, 0.6715, 0.6374], ["O", 0.0078, 0.9878, 0.9629], ["O", 0.6577, 0.1771, 0.709], ["O", 0.5168, 0.0187, 0.9666], ["Ca", 0.745, 0.3285, 0.749], ["O", 0.3377, 0.6868, 0.6087], ["O", 0.0043, 0.6665, 0.6565], ["Ca", 0.7706, 0.1219, 0.8008], ["O", 0.7329, 0.3328, 0.8592], ["O", 0.4041, 0.4118, 0.6721], ["O", 0.1955, 0.8486, 0.9663], ["O", 0.9498, 0.8717, 0.7664], ["O", 0.9811, 0.8076, 0.7089], ["O", 0.6484, 0.7011, 0.7167], ["O", 0.6697, 0.8512, 0.6089], ["Sc", 0.6511, 0.186, 0.9411], ["Sc", 0.5545, 0.5562, 0.6485], ["Ca", 0.24, 0.2497, 0.6435], ["O", 0.2607, 0.9127, 0.7878], ["O", 0.2038, 0.7842, 0.9025], ["Sc", 0.9905, 0.6018, 0.702], ["O", 0.1556, 0.0043, 0.6576], ["Ca", 0.0024, 0.1021, 0.7538], ["O", 0.1653, 0.5101, 0.6586], ["O", 0.3311, 0.1605, 0.6092], ["O", 0.841, 0.6676, 0.6093], ["O", 0.8198, 0.664, 0.9645], ["Ca", 0.5563, 0.3441, 0.6929], ["Sc", 0.8106, 0.7136, 0.7406], ["O", 0.7026, 0.5147, 0.6637], ["Sc", 0.6561, 0.662, 0.938], ["Ca", 0.1291, 0.8291, 0.7471], ["O", 0.151, 0.3347, 0.9653], ["Ca", 0.1048, 0.4765, 0.7502], ["O", 0.4934, 0.4969, 0.6094], ["Sc", 0.8487, 0.2099, 0.6928], ["O", 0.9942, 0.18, 0.6592], ["O", 0.8197, 0.3242, 0.915], ["Sc", 0.9875, 0.8318, 0.637], ["O", 0.9557, 0.3922, 0.7119], ["O", 0.8498, 0.869, 0.6605], ["Ca", 0.354, 0.9561, 0.8689], ["O", 0.608, 0.1863, 0.7879], ["Sc", 0.0223, 0.9953, 0.6918], ["O", 0.5004, 0.0085, 0.6094], ["Sc", 0.4536, 0.9984, 0.7725], ["O", 0.0061, 0.507, 0.6091], ["O", 0.6491, 0.3301, 0.9657], ["O", 0.3318, 0.6624, 0.9659], ["Sc", 0.5033, 0.8342, 0.6344], ["O", 0.5532, 0.8884, 0.7828], ["Ca", 0.3652, 0.8506, 0.9373], ["O", 0.8398, 0.0651, 0.8926], ["O", 0.522, 0.3451, 0.7399], ["O", 0.6301, 0.46, 0.8129], ["O", 0.0212, 0.9158, 0.833], ["O", 0.1629, 0.4533, 0.9152], ["Sc", 0.8269, 0.5025, 0.6359], ["O", 0.8857, 0.5724, 0.7413], ["Sc", 0.3268, 0.1796, 0.7423], ["Sc", 0.7199, 0.1521, 0.8798], ["O", 0.8329, 0.3297, 0.6558], ["O", 0.1644, 0.1409, 0.718], ["O", 0.8599, 0.0322, 0.7097], ["O", 0.1551, 0.331, 0.6084], ["O", 0.3487, 0.554, 0.7483], ["Sc", 0.5862, 0.2733, 0.8272], ["O", 0.8327, 0.173, 0.6089], ["O", 0.9878, 0.9884, 0.6086], ["O", 0.8303, 0.1809, 0.9637], ["O", 0.0016, 0.5153, 0.9655], ["O", 0.6735, 0.0119, 0.6579], ["Sc", 0.6829, 0.8546, 0.691], ["O", 0.5157, 0.8526, 0.7139], ["O", 0.3664, 0.7692, 0.8492], ["O", 0.3697, 0.0157, 0.7333], ["O", 0.812, 0.7154, 0.9072], ["Ca", 0.8068, 0.7299, 0.8074], ["Sc", 0.4746, 0.9993, 0.6984], ["Ca", 0.2928, 0.6331, 0.8859], ["O", 0.1643, 0.8375, 0.6098], ["Ca", 0.0226, 0.7885, 0.9362], ["O", 0.5229, 0.7133, 0.663], ["Sc", 0.996, 0.3716, 0.9398], ["Ca", 0.3316, 0.5874, 0.6954], ["Sc", 0.3238, 0.0107, 0.6371], ["Sc", 0.0178, 0.3487, 0.6359], ["Ca", 0.8208, 0.5043, 0.8897]]}, "structure_after_r2scan": {"lattice_angstrom": [[9.228, 5.328, 0.0], [-9.228, 5.328, 0.0], [0.0, 0.0, 47.714]], "sites_fractional": [["Si", 0.0003, 0.5, 0.5742], ["Si", 0.1658, 0.8329, 0.5746], ["Si", 0.9995, 0.9987, 0.5742], ["Si", 0.1653, 0.3326, 0.5747], ["Si", 0.3334, 0.667, 0.5744], ["Si", 0.3331, 0.1659, 0.5752], ["Si", 0.4976, 0.498, 0.5755], ["Si", 0.667, 0.8341, 0.5743], ["Si", 0.4992, 0.9999, 0.5743], ["Si", 0.666, 0.3325, 0.5745], ["Si", 0.8322, 0.6653, 0.5747], ["Si", 0.8327, 0.167, 0.5741], ["C", 0.1663, 0.6668, 0.5615], ["C", 0.3325, 0.9989, 0.5616], ["C", 0.1666, 0.166, 0.5617], ["C", 0.3323, 0.4998, 0.5617], ["C", 0.5001, 0.8337, 0.5613], ["C", 0.4995, 0.3325, 0.5618], ["C", 0.6658, 0.6662, 0.562], ["C", 0.8337, 0.0007, 0.5613], ["C", 0.6658, 0.1659, 0.5614], ["C", 0.833, 0.4994, 0.5615], ["C", 0.9994, 0.8321, 0.5615], ["C", 0.9989, 0.3333, 0.5613], ["Si", 0.1665, 0.6666, 0.5217], ["Si", 0.3331, 0.9997, 0.5218], ["Si", 0.1668, 0.1666, 0.5219], ["Si", 0.3331, 0.4999, 0.522], ["Si", 0.5, 0.8333, 0.5217], ["Si", 0.4998, 0.3331, 0.522], ["Si", 0.6664, 0.6664, 0.5221], ["Si", 0.8335, 0.0002, 0.5217], ["Si", 0.6663, 0.1664, 0.5217], ["Si", 0.8331, 0.4998, 0.5218], ["Si", 0.9999, 0.833, 0.5217], ["Si", 0.9997, 0.3333, 0.5217], ["C", 0.1667, 0.5, 0.5085], ["C", 0.3333, 0.8333, 0.5085], ["C", 0.1667, 1.0, 0.5085], ["C", 0.3333, 0.3333, 0.5085], ["C", 0.5, 0.6667, 0.5085], ["C", 0.5, 0.1667, 0.5085], ["C", 0.6667, 0.5, 0.5085], ["C", 0.8333, 0.8333, 0.5085], ["C", 0.6667, 1.0, 0.5085], ["C", 0.8333, 0.3333, 0.5085], ["C", 0.0, 0.6667, 0.5085], ["C", 0.0, 0.1667, 0.5085], ["Si", 0.1667, 0.5, 0.4688], ["Si", 0.3333, 0.8333, 0.4688], ["Si", 0.1667, 1.0, 0.4688], ["Si", 0.3333, 0.3333, 0.4688], ["Si", 0.5, 0.6667, 0.4688], ["Si", 0.5, 0.1667, 0.4688], ["Si", 0.6667, 0.5, 0.4688], ["Si", 0.8333, 0.8333, 0.4688], ["Si", 0.6667, 1.0, 0.4688], ["Si", 0.8333, 0.3333, 0.4688], ["Si", 0.0, 0.6667, 0.4688], ["Si", 0.0, 0.1667, 0.4688], ["C", 0.1667, 0.6667, 0.4556], ["C", 0.3333, 0.0, 0.4556], ["C", 0.1667, 0.1667, 0.4556], ["C", 0.3333, 0.5, 0.4556], ["C", 0.5, 0.8333, 0.4556], ["C", 0.5, 0.3333, 0.4556], ["C", 0.6667, 0.6667, 0.4556], ["C", 0.8333, 0.0, 0.4556], ["C", 0.6667, 0.1667, 0.4556], ["C", 0.8333, 0.5, 0.4556], ["C", 0.0, 0.8333, 0.4556], ["C", 0.0, 0.3333, 0.4556], ["Si", 0.1667, 0.6667, 0.416], ["Si", 0.3333, 0.0, 0.416], ["Si", 0.1667, 0.1667, 0.416], ["Si", 0.3333, 0.5, 0.416], ["Si", 0.5, 0.8333, 0.416], ["Si", 0.5, 0.3333, 0.416], ["Si", 0.6667, 0.6667, 0.416], ["Si", 0.8333, 0.0, 0.416], ["Si", 0.6667, 0.1667, 0.416], ["Si", 0.8333, 0.5, 0.416], ["Si", 0.0, 0.8333, 0.416], ["Si", 0.0, 0.3333, 0.416], ["C", 1.0, 0.5, 0.403], ["C", 0.1667, 0.8333, 0.403], ["C", 0.0, 0.0, 0.403], ["C", 0.1667, 0.3333, 0.403], ["C", 0.3333, 0.6667, 0.403], ["C", 0.3333, 0.1667, 0.403], ["C", 0.5, 0.5, 0.403], ["C", 0.6667, 0.8333, 0.403], ["C", 0.5, 1.0, 0.403], ["C", 0.6667, 0.3333, 0.403], ["C", 0.8333, 0.6667, 0.403], ["C", 0.8333, 0.1667, 0.403], ["Si", 1.0, 0.5, 0.3633], ["Si", 0.1667, 0.8333, 0.3633], ["Si", 0.0, 0.0, 0.3633], ["Si", 0.1667, 0.3333, 0.3633], ["Si", 0.3333, 0.6667, 0.3633], ["Si", 0.3333, 0.1667, 0.3633], ["Si", 0.5, 0.5, 0.3633], ["Si", 0.6667, 0.8333, 0.3633], ["Si", 0.5, 1.0, 0.3633], ["Si", 0.6667, 0.3333, 0.3633], ["Si", 0.8333, 0.6667, 0.3633], ["Si", 0.8333, 0.1667, 0.3633], ["C", 0.1667, 0.6667, 0.35], ["C", 0.3333, 0.0, 0.35], ["C", 0.1667, 0.1667, 0.35], ["C", 0.3333, 0.5, 0.35], ["C", 0.5, 0.8333, 0.35], ["C", 0.5, 0.3333, 0.35], ["C", 0.6667, 0.6667, 0.35], ["C", 0.8333, 0.0, 0.35], ["C", 0.6667, 0.1667, 0.35], ["C", 0.8333, 0.5, 0.35], ["C", 0.0, 0.8333, 0.35], ["C", 0.0, 0.3333, 0.35], ["H", 0.1667, 0.6667, 0.3276], ["H", 0.3333, 0.0, 0.3276], ["H", 0.1667, 0.1667, 0.3276], ["H", 0.3333, 0.5, 0.3276], ["H", 0.5, 0.8333, 0.3276], ["H", 0.5, 0.3333, 0.3276], ["H", 0.6667, 0.6667, 0.3276], ["H", 0.8333, 0.0, 0.3276], ["H", 0.6667, 0.1667, 0.3276], ["H", 0.8333, 0.5, 0.3276], ["H", 0.0, 0.8333, 0.3276], ["H", 0.0, 0.3333, 0.3276], ["Si", 0.0, 0.5042, 0.9991], ["Si", 0.1689, 0.8336, 0.9989], ["Si", 0.0018, 0.9958, 0.9976], ["Si", 0.163, 0.3331, 0.0], ["Si", 0.3322, 0.6658, 0.9998], ["Si", 0.3332, 0.1664, 0.0072], ["Si", 0.4993, 0.4998, 0.9999], ["Si", 0.6671, 0.8304, 0.9978], ["Si", 0.505, 0.0029, 0.0003], ["Si", 0.6666, 0.3333, 0.999], ["Si", 0.8315, 0.6655, 0.999], ["Si", 0.833, 0.1673, 0.9992], ["C", 0.1673, 0.6673, 0.0131], ["C", 0.3354, 0.0004, 0.0133], ["C", 0.1652, 0.166, 0.0127], ["C", 0.3322, 0.4984, 0.013], ["C", 0.5013, 0.8333, 0.0122], ["C", 0.5006, 0.3341, 0.0132], ["C", 0.6655, 0.6657, 0.0128], ["C", 0.8343, 0.9996, 0.0113], ["C", 0.669, 0.1687, 0.0133], ["C", 0.832, 0.4998, 0.0126], ["C", 0.0008, 0.8317, 0.0124], ["C", 0.998, 0.3343, 0.0127], ["Si", 0.1661, 0.6664, 0.0524], ["Si", 0.3334, 0.9992, 0.0534], ["Si", 0.1656, 0.1662, 0.0532], ["Si", 0.3331, 0.5002, 0.0525], ["Si", 0.5009, 0.8332, 0.0521], ["Si", 0.5008, 0.3341, 0.0534], ["Si", 0.6664, 0.6671, 0.0523], ["Si", 0.8329, 0.9992, 0.0517], ["Si", 0.668, 0.1673, 0.0526], ["Si", 0.8334, 0.4999, 0.0522], ["Si", 0.9995, 0.8323, 0.052], ["Si", 0.9992, 0.3339, 0.0524], ["C", 0.1667, 0.5, 0.0658], ["C", 0.3333, 0.8333, 0.0658], ["C", 0.1667, 1.0, 0.0658], ["C", 0.3333, 0.3333, 0.0658], ["C", 0.5, 0.6667, 0.0658], ["C", 0.5, 0.1667, 0.0658], ["C", 0.6667, 0.5, 0.0658], ["C", 0.8333, 0.8333, 0.0658], ["C", 0.6667, 1.0, 0.0658], ["C", 0.8333, 0.3333, 0.0658], ["C", 0.0, 0.6667, 0.0658], ["C", 0.0, 0.1667, 0.0658], ["Si", 0.1667, 0.5, 0.1055], ["Si", 0.3333, 0.8333, 0.1055], ["Si", 0.1667, 1.0, 0.1055], ["Si", 0.3333, 0.3333, 0.1055], ["Si", 0.5, 0.6667, 0.1055], ["Si", 0.5, 0.1667, 0.1055], ["Si", 0.6667, 0.5, 0.1055], ["Si", 0.8333, 0.8333, 0.1055], ["Si", 0.6667, 1.0, 0.1055], ["Si", 0.8333, 0.3333, 0.1055], ["Si", 0.0, 0.6667, 0.1055], ["Si", 0.0, 0.1667, 0.1055], ["C", 0.1667, 0.6667, 0.1188], ["C", 0.3333, 0.0, 0.1188], ["C", 0.1667, 0.1667, 0.1188], ["C", 0.3333, 0.5, 0.1188], ["C", 0.5, 0.8333, 0.1188], ["C", 0.5, 0.3333, 0.1188], ["C", 0.6667, 0.6667, 0.1188], ["C", 0.8333, 0.0, 0.1188], ["C", 0.6667, 0.1667, 0.1188], ["C", 0.8333, 0.5, 0.1188], ["C", 0.0, 0.8333, 0.1188], ["C", 0.0, 0.3333, 0.1188], ["Si", 0.1667, 0.6667, 0.1583], ["Si", 0.3333, 0.0, 0.1583], ["Si", 0.1667, 0.1667, 0.1583], ["Si", 0.3333, 0.5, 0.1583], ["Si", 0.5, 0.8333, 0.1583], ["Si", 0.5, 0.3333, 0.1583], ["Si", 0.6667, 0.6667, 0.1583], ["Si", 0.8333, 0.0, 0.1583], ["Si", 0.6667, 0.1667, 0.1583], ["Si", 0.8333, 0.5, 0.1583], ["Si", 0.0, 0.8333, 0.1583], ["Si", 0.0, 0.3333, 0.1583], ["C", 1.0, 0.5, 0.1714], ["C", 0.1667, 0.8333, 0.1714], ["C", 0.0, 0.0, 0.1714], ["C", 0.1667, 0.3333, 0.1714], ["C", 0.3333, 0.6667, 0.1714], ["C", 0.3333, 0.1667, 0.1714], ["C", 0.5, 0.5, 0.1714], ["C", 0.6667, 0.8333, 0.1714], ["C", 0.5, 1.0, 0.1714], ["C", 0.6667, 0.3333, 0.1714], ["C", 0.8333, 0.6667, 0.1714], ["C", 0.8333, 0.1667, 0.1714], ["Si", 1.0, 0.5, 0.2111], ["Si", 0.1667, 0.8333, 0.2111], ["Si", 0.0, 0.0, 0.2111], ["Si", 0.1667, 0.3333, 0.2111], ["Si", 0.3333, 0.6667, 0.2111], ["Si", 0.3333, 0.1667, 0.2111], ["Si", 0.5, 0.5, 0.2111], ["Si", 0.6667, 0.8333, 0.2111], ["Si", 0.5, 1.0, 0.2111], ["Si", 0.6667, 0.3333, 0.2111], ["Si", 0.8333, 0.6667, 0.2111], ["Si", 0.8333, 0.1667, 0.2111], ["C", 0.1667, 0.6667, 0.2243], ["C", 0.3333, 0.0, 0.2243], ["C", 0.1667, 0.1667, 0.2243], ["C", 0.3333, 0.5, 0.2243], ["C", 0.5, 0.8333, 0.2243], ["C", 0.5, 0.3333, 0.2243], ["C", 0.6667, 0.6667, 0.2243], ["C", 0.8333, 0.0, 0.2243], ["C", 0.6667, 0.1667, 0.2243], ["C", 0.8333, 0.5, 0.2243], ["C", 0.0, 0.8333, 0.2243], ["C", 0.0, 0.3333, 0.2243], ["H", 0.1667, 0.6667, 0.2467], ["H", 0.3333, 0.0, 0.2467], ["H", 0.1667, 0.1667, 0.2467], ["H", 0.3333, 0.5, 0.2467], ["H", 0.5, 0.8333, 0.2467], ["H", 0.5, 0.3333, 0.2467], ["H", 0.6667, 0.6667, 0.2467], ["H", 0.8333, 0.0, 0.2467], ["H", 0.6667, 0.1667, 0.2467], ["H", 0.8333, 0.5, 0.2467], ["H", 0.0, 0.8333, 0.2467], ["H", 0.0, 0.3333, 0.2467], ["Sc", 0.5395, 0.8164, 0.8271], ["Ca", 0.8538, 0.0016, 0.9377], ["O", 0.6761, 0.3302, 0.609], ["O", 0.5455, 0.0487, 0.9064], ["O", 0.6724, 0.8212, 0.9631], ["O", 0.6519, 0.6468, 0.7703], ["O", 0.479, 0.6199, 0.9162], ["O", 0.4889, 0.1355, 0.6624], ["Sc", 0.6554, 0.1694, 0.6365], ["O", 0.2381, 0.1583, 0.7795], ["O", 0.6896, 0.7726, 0.836], ["Ca", 0.8577, 0.8642, 0.8683], ["O", 0.3668, 0.0955, 0.8359], ["Sc", 0.843, 0.0063, 0.634], ["O", 0.6272, 0.0202, 0.8418], ["O", 0.3442, 0.8402, 0.6574], ["Ca", 0.4725, 0.4222, 0.7787], ["O", 0.1716, 0.649, 0.7196], ["O", 0.9275, 0.2344, 0.7699], ["Sc", 0.194, 0.9999, 0.8103], ["O", 0.4961, 0.4939, 0.9654], ["Sc", 0.3265, 0.496, 0.9434], ["Sc", 0.5333, 0.7119, 0.7492], ["Sc", 0.1761, 0.6662, 0.6372], ["O", 0.0132, 0.9986, 0.9643], ["O", 0.6566, 0.1573, 0.7089], ["O", 0.5151, 0.0151, 0.9665], ["Ca", 0.7401, 0.3039, 0.748], ["O", 0.3359, 0.6816, 0.6088], ["O", 0.0013, 0.6594, 0.6563], ["Ca", 0.7669, 0.0976, 0.8005], ["O", 0.7233, 0.2976, 0.8573], ["O", 0.3966, 0.4003, 0.672], ["O", 0.1902, 0.8422, 0.9655], ["O", 0.9504, 0.8458, 0.7666], ["O", 0.9818, 0.7886, 0.7089], ["O", 0.6505, 0.6839, 0.716], ["O", 0.6691, 0.8466, 0.6088], ["Sc", 0.653, 0.1784, 0.9408], ["Sc", 0.5486, 0.5436, 0.6483], ["Ca", 0.2319, 0.2373, 0.6429], ["O", 0.2624, 0.8872, 0.7867], ["O", 0.2082, 0.757, 0.9022], ["Sc", 0.99, 0.5755, 0.7009], ["O", 0.1556, 0.9954, 0.6577], ["Ca", 0.9997, 0.0761, 0.7541], ["O", 0.1577, 0.505, 0.6595], ["O", 0.3303, 0.1557, 0.6093], ["O", 0.8383, 0.6623, 0.6093], ["O", 0.8219, 0.6623, 0.9651], ["Ca", 0.5481, 0.3314, 0.6927], ["Sc", 0.8115, 0.6913, 0.7397], ["O", 0.6957, 0.5014, 0.6635], ["Sc", 0.658, 0.6491, 0.9383], ["Ca", 0.1282, 0.8029, 0.7463], ["O", 0.1519, 0.3319, 0.966], ["Ca", 0.1047, 0.4483, 0.7497], ["O", 0.4917, 0.4926, 0.6091], ["Sc", 0.8469, 0.1902, 0.6919], ["O", 0.9907, 0.1728, 0.6588], ["O", 0.8211, 0.311, 0.9141], ["Sc", 0.9876, 0.8254, 0.6362], ["O", 0.9565, 0.3691, 0.712], ["O", 0.8501, 0.8605, 0.6603], ["Ca", 0.3526, 0.9258, 0.8676], ["O", 0.6028, 0.1563, 0.7867], ["Sc", 0.0221, 0.9755, 0.6921], ["O", 0.4997, 0.0029, 0.6095], ["Sc", 0.4532, 0.968, 0.7705], ["O", 0.0049, 0.5025, 0.6092], ["O", 0.6511, 0.3252, 0.9652], ["O", 0.332, 0.6581, 0.9657], ["Sc", 0.5027, 0.8263, 0.6343], ["O", 0.5559, 0.8627, 0.7828], ["Ca", 0.3682, 0.8453, 0.9371], ["O", 0.8343, 0.0369, 0.8922], ["O", 0.5166, 0.319, 0.7401], ["O", 0.6204, 0.4286, 0.8127], ["O", 0.0157, 0.8842, 0.8328], ["O", 0.1622, 0.4355, 0.9156], ["Sc", 0.8238, 0.4963, 0.6357], ["O", 0.879, 0.5459, 0.7394], ["Sc", 0.3235, 0.1515, 0.743], ["Sc", 0.716, 0.1238, 0.8791], ["O", 0.8314, 0.3242, 0.6563], ["O", 0.1632, 0.1197, 0.7189], ["O", 0.8609, 0.0148, 0.7097], ["O", 0.1539, 0.3277, 0.6086], ["O", 0.3489, 0.5312, 0.7489], ["Sc", 0.5763, 0.2402, 0.8256], ["O", 0.8312, 0.1679, 0.6092], ["O", 0.9895, 0.9867, 0.6088], ["O", 0.8298, 0.174, 0.9637], ["O", 0.001, 0.5121, 0.9647], ["O", 0.6727, 0.0034, 0.6584], ["Sc", 0.6829, 0.8396, 0.6911], ["O", 0.5159, 0.8358, 0.7147], ["O", 0.3627, 0.7379, 0.848], ["O", 0.3667, 0.9908, 0.7324], ["O", 0.8055, 0.6776, 0.907], ["Ca", 0.8035, 0.7011, 0.8068], ["Sc", 0.4748, 0.9817, 0.6973], ["Ca", 0.2927, 0.6075, 0.8853], ["O", 0.164, 0.8326, 0.6098], ["Ca", 0.0149, 0.7197, 0.9357], ["O", 0.5211, 0.7034, 0.6628], ["Sc", 0.9959, 0.3608, 0.94], ["Ca", 0.3289, 0.5735, 0.6948], ["Sc", 0.3252, 0.0055, 0.6368], ["Sc", 0.0149, 0.3433, 0.6358], ["Ca", 0.7989, 0.4726, 0.8862]]}, "definitions": "The barrier for holes is the channel's valence edge less the insulator's, and that for electrons is the insulator's conduction edge less the channel's. By our own rule, the glass's valence edge passes over one filled level for every 20 anions, which in oxides usually puts it 0.2 to 0.7 eV under the highest, and with nitrogen can put it further. Its conduction edge passes over up to as many empty levels that are spread over fewer than ten atoms.", "notes_on_the_results": {"known_limit": "Against 12 measured cases on GaN and SiC, ten of this method's conduction edges were within about 0.8 eV, as often high as low. MgO's was about 3 eV too low, and that of an oxide of Al and Ti 1.5 eV too high. So a change in the barrier for electrons between insulators was no better than predicting none. "}, "run_times": ["r²SCAN and HSE06 on the channel's crystal (8 atoms): 8 s on 16 vCPUs (Intel Xeon).", "melt, quench and vibrations of the glass with PET-MAD, 6 runs (108 atoms): 1,747 to 2,456 s each on 4 vCPUs (AMD EPYC).", "r²SCAN relaxation of the glass in the DFT code, 6 runs (108 atoms): 150 to 743 s each on 16 vCPUs (AMD EPYC, Intel Xeon).", "levels of the glass in the DFT code, once with HSE06 and twice with dielectric-dependent PBE0, 6 runs (108 atoms): 341 to 473 s each on 16 vCPUs (AMD EPYC, Intel Xeon).", "melt and quench of the insulator on the channel with PET-MAD, 10 runs (279 atoms): 805 to 2,289 s each on 16 vCPUs (AMD EPYC, Intel Xeon).", "r²SCAN relaxation of the stack in the DFT code, 10 runs (375 atoms): 198 to 532 s each on 16 vCPUs (AMD EPYC, Intel Xeon)."]}